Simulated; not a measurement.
{"formula": "CdZn3S4", "space_group": "P-43m", "property": "phonon spectrum", "method": {"name": "harmonic phonons by finite displacements in r²SCAN", "program": "The DFT code for the forces and phonopy 4.13 for the interpolation, with our own scripts for the force constants and sums", "known_error": "In our tests of r²SCAN on insulators without moments, the highest optical frequency at Γ, without any longitudinal shift, was typically 1.3% from the measured one (91 crystals) and the entropy at 298 K 1.2% (62), with nine in ten within about 6 and 4%, but one soft polar mode was 30% too low."}, "notes": ["The force constants are from frozen waves at 6 distinct wavevectors, on a superlattice that is at least 19 Å across.", "The LO–TO splitting is from Born charges and ε∞ found by perturbation theory with r²SCAN.", "The optical frequencies at Γ are without the shift of the longitudinal modes.", "The sums over the modes are given whether or not the crystal survives to each temperature, and leave out anharmonicity and thermal expansion.", "An instability between the calculated wavevectors could be missed, as could a weak one to a uniform strain.", "The Debye temperature is that of a Debye spectrum with the same mean frequency, and can lie far from the usual one, which rests on the sound waves.", "The dispersion's lines are in the reciprocal axes of the conventional cell, and run from Γ up to the wave that doubles the primitive cell. A point with * is interpolated, which is least sure for the lowest branches, and can make a real mode imaginary. At ζ = 0 the longitudinal modes have their shift for that direction.", "The remaining notes are on the crystal's structure and ground state.", "The gap in r²SCAN is typically 20 to 30% too narrow, by our tests."], "structure": {"cell": {"a": 5.511}, "sites": [["Cd", "1a", 0, 0, 0], ["Zn", "3c", 0, 0.5, 0.5], ["S", "4e", 0.2625, 0.2625, 0.2625]], "relaxed_in": "r²SCAN", "starting_structure": "a calculated one from the Materials Project"}, "values": {"has_imaginary_modes": false, "highest_frequency_cm-1": 332, "optical_frequencies_at_gamma_cm-1": [71, 71, 71, 91, 91, 91, 196, 196, 196, 259, 259, 259, 288, 288, 288, 304, 304, 304, 311, 311, 324], "highest_longitudinal_frequency_at_gamma_cm-1": 329, "frequencies_at_zone_boundary_cm-1": {"R": [54, 54, 54, 67, 67, 69, 69, 69, 177, 177, 177, 195, 269, 269, 269, 276, 276, 276, 281, 281, 324, 324, 324, 332], "X": [60, 60, 76, 76, 82, 100, 109, 109, 131, 138, 178, 178, 276, 276, 277, 277, 293, 296, 304, 304, 312, 323, 326, 331], "M": [61, 61, 74, 75, 85, 102, 102, 106, 155, 155, 159, 170, 265, 274, 274, 286, 288, 296, 296, 299, 318, 318, 329, 330]}, "dispersion_cm-1": {"(ζ, 0, 0)": {"ζ = 0": [0, 0, 0, 71, 71, 72, 91, 91, 91, 196, 196, 196, 259, 259, 288, 288, 288, 303, 304, 304, 311, 311, 324, 329], "ζ = 1/8*": [21, 21, 35, 73, 73, 74, 93, 93, 93, 192, 194, 194, 261, 261, 288, 288, 289, 301, 304, 304, 311, 313, 325, 328], "ζ = 1/4*": [40, 40, 67, 76, 76, 81, 96, 98, 98, 179, 188, 188, 265, 265, 287, 287, 291, 299, 304, 304, 311, 317, 326, 327], "ζ = 3/8*": [54, 54, 76, 76, 80, 99, 105, 106, 106, 160, 181, 181, 270, 270, 282, 282, 293, 297, 304, 304, 311, 321, 325, 330], "ζ = 1/2": [60, 60, 76, 76, 82, 100, 109, 109, 131, 138, 178, 178, 276, 276, 277, 277, 293, 296, 304, 304, 312, 323, 326, 331]}, "(ζ, ζ, 0)": {"ζ = 0": [0, 0, 0, 71, 71, 72, 91, 91, 91, 196, 196, 196, 259, 259, 288, 288, 288, 303, 304, 304, 311, 311, 324, 329], "ζ = 1/8*": [22, 34, 52, 73, 75, 78, 91, 94, 97, 189, 191, 192, 260, 263, 288, 288, 290, 301, 302, 303, 313, 314, 326, 328], "ζ = 1/4": [40, 57, 75, 78, 83, 91, 99, 102, 111, 171, 178, 183, 262, 271, 283, 286, 291, 295, 300, 301, 317, 319, 327, 329], "ζ = 3/8*": [54, 65, 76, 81, 83, 93, 102, 110, 140, 158, 166, 174, 265, 276, 278, 284, 286, 294, 298, 301, 318, 320, 328, 330], "ζ = 1/2": [61, 61, 74, 75, 85, 102, 102, 106, 155, 155, 159, 170, 265, 274, 274, 286, 288, 296, 296, 299, 318, 318, 329, 330]}, "(ζ, ζ, ζ)": {"ζ = 0": [0, 0, 0, 71, 71, 72, 91, 91, 91, 196, 196, 196, 259, 259, 288, 288, 288, 303, 304, 304, 311, 311, 324, 329], "ζ = 1/8*": [29, 29, 66, 73, 73, 84, 90, 98, 98, 187, 187, 190, 262, 262, 286, 289, 289, 301, 301, 301, 314, 314, 326, 329], "ζ = 1/4*": [48, 48, 73, 73, 84, 85, 105, 105, 131, 169, 169, 182, 268, 268, 279, 286, 286, 296, 297, 297, 319, 319, 327, 330], "ζ = 3/8*": [55, 55, 70, 70, 70, 76, 87, 87, 166, 170, 170, 187, 271, 271, 272, 278, 278, 285, 288, 288, 322, 322, 325, 331], "ζ = 1/2": [54, 54, 54, 67, 67, 69, 69, 69, 177, 177, 177, 195, 269, 269, 269, 276, 276, 276, 281, 281, 324, 324, 324, 332]}}, "density_of_states": {"bin_width_cm-1": 20, "percent_of_modes": [0, 1, 6, 12, 9, 6, 1, 3, 8, 3, 0, 0, 0, 12, 18, 8, 12]}, "mean_frequency_cm-1": 202, "mean_frequency_by_element_cm-1": {"Cd": 107, "Zn": 145, "S": 268}, "debye_temperature_of_the_mean_frequency_K": 388, "widest_gap_cm-1": 63, "branch_groups": [{"branches": 12, "range_cm-1": [0, 196], "kinetic_energy_percent": {"Zn": 63, "Cd": 22, "S": 15}}, {"branches": 8, "range_cm-1": [259, 304], "kinetic_energy_percent": {"S": 84, "Zn": 13}}, {"branches": 4, "range_cm-1": [311, 332], "kinetic_energy_percent": {"S": 89}}], "zero_point_energy_meV_per_atom": 37.6, "vibrational_free_energy_meV_per_atom": {"50 K": 37, "100 K": 33, "200 K": 16, "298 K": -12, "600 K": -137, "1000 K": -363}, "vibrational_entropy_J_per_K_mol_atoms": {"50 K": 3.7, "100 K": 10.5, "200 K": 22.4, "298 K": 31.1, "600 K": 47.6, "1000 K": 60.2}, "isochoric_heat_capacity_J_per_K_mol_atoms": {"50 K": 6.6, "100 K": 13.4, "200 K": 20.4, "298 K": 22.7, "600 K": 24.3, "1000 K": 24.7}, "isochoric_specific_heat_at_298_K_J_per_g_K": 0.415, "mean_on_site_force_constant_N_per_m": {"Cd": 113, "Zn": 103, "S": 147}, "rms_displacement_along_one_axis_at_298_K_Å": {"Cd": 0.114, "Zn": 0.108, "S": 0.096}, "rms_displacement_along_one_axis_at_0_K_Å": {"Cd": 0.044, "Zn": 0.048, "S": 0.05}}, "ground_state": {"method": "r²SCAN", "program": "dft", "energy_above_hull_meV_per_atom": 18, "magnetic_order": "none"}, "notes_on_the_results": {"notes": ["The zone's boundary is listed only where a wave doubles the cell. The softest mode there has 69% of its kinetic energy on Cd, 17% on S and 14% on Zn. Cd moves furthest."]}, "run_times": {"this_property": ["r²SCAN single point, 5 runs (8 atoms, 128 k-points): 9 to 16 s each on 4 vCPUs (AMD EPYC), summing to 66 s.", "r²SCAN single point, 24 runs: from 9 s (16 atoms, 64 k-points) to 39 s (32 atoms, 32 k-points) on 16 vCPUs, summing to 7.8 min.", "r²SCAN DFPT permittivity and Born charges with their ground state (8 atoms, 5×5×5 k-mesh, further k-points of its own for the field's response): 21 s on 4 vCPUs (AMD EPYC).", "phonopy, phonon spectrum and thermal properties from given force constants (8 atoms): 2 s on 4 vCPUs (AMD EPYC).", "phonopy, phonon density of states from given force constants (8 atoms): 2 s on 4 vCPUs (AMD EPYC).", "phonopy, phonon dispersion from given force constants (8 atoms): 2 s on 4 vCPUs (AMD EPYC).", "Together these used 2.2 vCPU-hours."]}}